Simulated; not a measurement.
{"formula": "Hg2MnTa2Se6", "space_group": "C2/m", "property": "magnetic ground state among collinear orders", "method": {"name": "r²SCAN+rVV10", "program": "dft", "known_error": "On metals of V to Ni other than oxides and halides in our tests, it told rightly whether a magnet has a net moment or is an antiferromagnet in 82 of 96, made strong magnets' net moments 14% too large on average, and gave moments to 13 of 22 that have no magnetic order. Its competing phases and elements may have used any of our builds. Put on one zero, their energies agreed within 0.13 meV per atom in nine of ten, but about one magnetic run in fifty ended in another state."}, "notes": ["The moments are spins alone, and a site's is that within a sphere whose radius is about 0.4 of its atom's shortest bond.", "The values with spin–orbit coupling rest on a further run, with no atom moved and the spins started along c. All the others leave it out.", "Plain r²SCAN's moments in the antiferromagnetic metals that we tested were about right where the measured ones are large, but 1 to 2 μB too high where those are about 2 μB or less. Plain r²SCAN also gives moments, small or large, to many metals that have no magnetic order."], "caution": "Some of these results are doubtful; see the notes after them.", "structure": {"cell": {"a": 6.255, "b": 10.833, "c": 8.805, "beta": 104.94}, "sites": [["Hg", "4g", 0, 0.1779, 0], ["Mn", "2c", 0, 0, 0.5], ["Ta", "4h", 0, 0.3334, 0.5], ["Se", "4i", 0.275, 0, 0.3175], ["Se", "8j", 0.2355, 0.1698, 0.6815]], "relaxed_in": "r²SCAN+rVV10", "starting_structure": "a calculated one from the Alexandria database"}, "values": {"magnetic_order": "antiferromagnetic", "kind_of_order_is_decided_in_this_method": true, "net_moment_μB_per_formula_unit": 0.0, "site_moments_μB": {"Mn": [4.14, -4.14]}, "with_spin_orbit": {"sizes_of_spin_moments_μB": {"Mn": 4.14}}, "without_it_on_the_same_k_points": {"sizes_of_spin_moments_μB": {"Mn": 4.14}}, "list_of_orders": [{"order": "the ground state's order (spins opposed in 2/3 of the Mn–Mn pairs at 6.27 Å and none at 8.78 Å)", "energy_meV_per_magnetic_atom": -14.2}, {"order": "spins opposed in 2/3 of the Mn–Mn pairs at 6.27 Å and all at 8.78 Å", "energy_meV_per_magnetic_atom": -12.6}, {"order": "parallel spins", "energy_meV_per_magnetic_atom": 0}, {"order": "spins opposed in none of the Mn–Mn pairs at 6.27 Å and all at 8.78 Å", "energy_meV_per_magnetic_atom": 3.3}]}, "ground_state": {"method": "r²SCAN+rVV10", "program": "dft", "energy_above_hull_meV_per_atom": 106}, "notes_on_the_results": {"notes": ["By their coarse meshes of k-points, the list's energies can be several meV off.", "The crystal's strongest bonds, judged by their lengths, formed layers before its relaxation, and now form a three-dimensional network.", "Spins are opposed in 2/3 of the Mn–Mn pairs at 6.25 Å and in none at 8.80 Å. The spins form alternating (010) layers, 5.4 Å apart. With its spins parallel, the net moment is 4.91 μB per formula unit, which counts the spin outside the spheres too.", "This is the lowest state found from ten collinear starts. The list's distances and energies, per Mn, are from rougher runs with fewer k-points, on the structure relaxed from parallel spins. With the two compared states relaxed and with the full k-points, this state lies 15.2 meV per Mn below parallel spins.", "The ground state's bands, in r²SCAN+rVV10, touch or overlap only slightly, and that functional can close a real gap."]}}